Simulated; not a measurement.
{"formula": "ScCo5Ga7", "space_group": "Imm2", "property": "plasma frequency and Fermi velocity", "method": {"name": "r²SCAN", "program": "The DFT code and BoltzTraP2 26.3.1", "known_error": "In our tests on 28 metals, its plasma frequencies missed the measured ones by 13% in the median and were mostly too high, most of all in the magnets Fe and FeSn, at 1.7 and 2.6 times the measured."}, "notes": ["BoltzTraP2 interpolated the bands from 530 irreducible k-points. The sums over the Fermi surface are at 300 K, without spin–orbit coupling. The plasma frequency is Drude's, unscreened. All electrons are taken to have one mean free path λ, which isn't calculated. Correlations that make electrons heavier are left out.", "These are the figures of the magnetic order that is given, and can change much with that order.", "The remaining notes are on the crystal's structure and ground state.", "r²SCAN puts the magnetic metals Cr, Fe and Co too low in energy beside many of their compounds, so one that has been made can seem unstable, most of all where that element is among its competing phases.", "r²SCAN can give a metal moments that are too large, or that the real one lacks, and can choose the wrong order."], "values": {"plasma_frequency_eV": 3.17, "rms_fermi_velocity_1e5_m_per_s": 3.42, "resistivity_times_mean_free_path_1e-16_ohm_m2": 19.4, "lowest_plasma_frequency_eV": 2.65, "highest_plasma_frequency_eV": 3.66, "resistivity_times_mean_free_path_along_best_axis_1e-16_ohm_m2": 15.6, "resistivity_times_mean_free_path_along_worst_axis_1e-16_ohm_m2": 29.4, "spin_polarisation_of_current_percent": 40}, "structure": {"cell": {"a": 4.891, "b": 8.593, "c": 8.388}, "sites": [["Sc", "2a", 0, 0, 0], ["Co", "2b", 0, 0.5, 0.2728], ["Co", "8e", 0.2448, 0.2567, 0.7523], ["Ga", "2a", 0, 0, 0.3512], ["Ga", "2a", 0, 0, 0.6676], ["Ga", "2b", 0, 0.5, 0.7311], ["Ga", "4d", 0, 0.3068, 0.4922], ["Ga", "4d", 0, 0.3422, 0.0162]], "relaxed_in": "r²SCAN", "starting_structure": "a calculated one from the Alexandria database"}, "ground_state": {"method": "r²SCAN", "program": "dft", "energy_above_hull_meV_per_atom": 44, "magnetic_order": "ferromagnetic"}, "notes_on_the_results": {"notes": ["The plasma frequency is 3.66 eV along c, 3.11 along a and 2.65 along b, with a root mean square of 3.17.", "The resistivity times λ is 15.6 × 10⁻¹⁶ Ω m² along c, 17.6 along a and 29.4 along b, with a harmonic mean of 19.4.", "The mean plasma frequency is 2.65 eV for the majority spin and 1.74 eV for the minority spin, which add in squares. In these sums the two spins have 0.16 and 0.29 states per eV and atom, with root-mean-square velocities of 4.85 and 2.32 × 10⁵ m/s. With one relaxation time, the current's spin polarisation is 40%, in favour of the majority spin."]}, "run_times": {"this_property": ["r²SCAN single point with band energies, 5 runs (13 atoms, 500 k-points, spin-polarised): from 34 s (bands at 89 k-points) to 95 s (bands at 530 k-points) on 16 vCPUs (AMD EPYC), summing to 5.9 min.", "BoltzTraP2, band interpolation and Boltzmann transport, 3 runs (13 atoms, 13 bands): from 7 s (89 irreducible k-points) to 9 s (530 irreducible k-points) on 4 vCPUs (Intel Xeon), summing to 25 s.", "Together these used 96 vCPU-minutes."]}}